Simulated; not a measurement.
{"material": "Fm-3m Al(100) on Fd-3m Ti₂C(100)", "family": "joints between two conductors", "design": {"substrate": "Ti2C", "film": "Al", "fit": 1}, "method": "One abrupt interface between two stoichiometric slabs in vacuum, at 0 K, with the film strained to the substrate. Indices are on the axes of each space group's standard setting. Each crystal was relaxed beforehand in r²SCAN+rVV10 in VASP. The learned potential PET-MAD ranked its faces and endings, and with D3 chose the arrangement, and but for magnetic metals and some other magnets set the film's thinning and inner displacements and each slab's far face, which DFT holds as they are. r²SCAN+rVV10 in our DFT code (PAW, 480 eV, dipole correction) relaxed up to 6 Å on each side of the interface, and the same atoms of each slab alone, for up to three pairs of endings. The values are those of the pair with the highest work of separation less the cost of its two cuts, which is the potential's less what the bare slabs gain in DFT.", "check_against_measurements": {"summary": "The works were compared with published values for 30 pairs. The 6 pairs of solid elements, whose values rest on estimated surface energies, were 0.27 J/m² off (root mean square), but the 24 of a metal on a carbide, nitride or boride, mostly measured as liquid drops and then raised by 28% (the median by which the solid metals' calculated surface energies exceed their liquids' measured surface tensions), were 1.3 J/m² too high on average, and their differences hardly beat predicting none (1.15 against 1.26 J/m²). The work functions of 41 faces, nearly all of elements, were 0.31 eV off, and 0.11 eV too low on average. Works between other compounds, and the distance, are unchecked. About a fifth of the library was added after this comparison: most of its magnets, ordered alloys and semimetals, every crystal of over 24 atoms, and those with Pr, Nd or a noble gas.", "properties": {"work of separation": {"bar": "missed, with an error in a change of 1.18 J/m², against a bar of 0.45 and 1.44 for predicting no change", "least_change_taken_as_resolved": "1.45 J/m²"}, "contact potential": {"bar": "missed, with an error in a change of 0.41 eV, against a bar of 0.30 and 0.82 for predicting no change", "least_change_taken_as_resolved": "0.45 eV"}}}, "warnings": ["Nothing tests how far the two crystals would react in time, or whether this interface could be grown. Other faces, endings or oxygen contents can give very different values."], "caution": "Some of these results are doubtful; see the notes after them.", "substrate": {"formula": "Ti2C", "space_group": "Fd-3m", "lattice_lengths_A": [8.612, 8.612, 8.612], "face": "(100)", "cells_in_the_ending": 1, "outer_planes_before_relaxing": "Ti₄C₂, Ti₄C₂ at 2.2 Å", "on_the_relaxed_bare_face": "each element's outermost atom lies at a depth of 0.0 Å for C and 0.2 Å for Ti", "bare_work_function_eV": 3.85}, "film": {"formula": "Al", "space_group": "Fm-3m", "lattice_lengths_A": [3.978, 3.978, 3.978], "face": "(100)", "cells_in_the_ending": 1, "outer_planes_before_relaxing": "Al, Al at 2.0 Å", "note": "The lattice lengths are the unstrained crystal's, and the bare levels the strained film's.", "bare_work_function_eV": 4.4}, "fit": "9 cells of Al(100) on 2 of Ti₂C(100), with [01-1] along [001], in 74.2 Å² and 126 atoms; the film is strained by +2.1% and +2.1% in the plane and −2.0% along its normal", "values": {"work_of_separation_J_per_m2": 2.85, "shortest_distance_across_A": 2.04, "contact_potential_eV": 0.54}, "standard_errors": {}, "definitions": {"work_of_separation_J_per_m2": "The energy to part the interface into two relaxed slabs, with the film still strained.", "shortest_distance_across_A": "The shortest distance between an atom of the substrate and one of the film.", "contact_potential_eV": "The film's work function less the substrate's, on the bare faces that join."}, "search": ["the learned potential PET-MAD, with D3's dispersion, relaxed 32 placings, and has a work of separation of 3.31 J/m² for this one", "Ti₂C ends, before relaxing and in one cell of its face, in Ti₄C₂, Ti₄C₂ at 2.2 Å"], "other_endings": [], "bonding": "shortest distance across 2.04 Å (Al–C, the film's atom first); contacts within 1.17 times their covalent radii and 0.7 Å of both atoms' shortest: Al–C 5.4 per nm² at 2.04–2.10 Å, Al–Ti 25.6 per nm² at 2.67–3.23 Å", "structure": {"cell_A": [[6.089, 6.089, 0.0], [-6.089, 6.089, 0.0], [0.0, 0.0, 36.0]], "symbols": "Ti Ti C C Ti Ti Ti Ti C C Ti Ti Ti Ti C C Ti Ti Ti Ti C C Ti Ti Ti Ti C C Ti Ti Ti Ti C C Ti Ti Ti Ti C C Ti Ti Ti Ti C C Ti Ti Ti Ti C C Ti Ti Ti Ti C C Ti Ti Ti Ti C C Ti Ti Ti Ti C C Ti Ti Al Al Al Al Al Al Al Al Al Al Al Al Al Al Al Al Al Al Al Al Al Al Al Al Al Al Al Al Al Al Al Al Al Al Al Al Al Al Al Al Al Al Al Al Al Al Al Al Al Al Al Al Al Al", "substrate_atoms": 72, "positions_from_the_learned_potential_A": [[-0.0, 7.51, 6.79], [0.0, 10.76, 6.78], [-1.52, 6.09, 6.56], [-4.57, 6.09, 6.56], [3.04, 4.66, 6.71], [-3.05, 7.52, 6.71], [-4.51, 6.09, 8.77], [-1.58, 6.09, 8.77], [-3.05, 7.6, 8.77], [3.04, 4.58, 8.77], [-1.6, 9.14, 8.78], [1.6, 3.04, 8.78], [3.04, 4.5, 10.86], [-3.05, 7.69, 10.86], [1.52, 3.04, 10.88], [-1.52, 9.13, 10.88], [-0.0, 7.68, 10.93], [0.0, 10.59, 10.93], [-1.45, 9.13, 12.98], [1.45, 3.05, 12.97], [0.0, 4.57, 13.02], [0.0, 1.52, 13.02], [-4.64, 6.1, 13.05], [-1.45, 6.09, 13.04], [0.0, 1.46, 15.11], [0.0, 4.64, 15.11], [-1.52, 6.1, 15.13], [-4.57, 6.1, 15.15], [3.04, 4.63, 15.18], [-3.05, 7.55, 15.19], [1.62, 6.1, 17.26], [-1.61, 6.08, 17.22], [-3.04, 7.63, 17.31], [3.05, 4.55, 17.3], [-1.59, 9.13, 17.28], [1.62, 3.04, 17.45], [-0.0, 1.42, 6.79], [0.0, 4.67, 6.78], [4.57, 6.09, 6.56], [1.51, 6.09, 6.56], [-3.05, 4.66, 6.71], [3.04, 7.52, 6.71], [1.58, 6.09, 8.77], [4.51, 6.09, 8.77], [3.04, 7.6, 8.77], [-3.05, 4.58, 8.77], [-1.6, 3.05, 8.78], [1.6, 9.13, 8.78], [-3.04, 4.5, 10.86], [3.04, 7.69, 10.86], [1.52, 9.13, 10.88], [-1.52, 3.04, 10.88], [-0.0, 1.59, 10.93], [0.0, 4.5, 10.93], [-1.45, 3.05, 12.98], [1.45, 9.13, 12.98], [0.0, 10.66, 13.02], [0.0, 7.61, 13.02], [1.45, 6.08, 13.05], [4.64, 6.09, 13.04], [-0.0, 7.54, 15.1], [-0.0, 10.73, 15.1], [4.57, 6.08, 15.13], [1.52, 6.08, 15.15], [-3.04, 4.66, 15.13], [3.05, 7.52, 15.13], [-4.47, 6.08, 17.26], [4.48, 6.1, 17.22], [3.05, 7.64, 17.19], [-3.04, 4.54, 17.19], [-1.58, 3.04, 17.3], [1.61, 9.13, 17.25], [1.36, 5.11, 29.44], [-0.67, 5.12, 27.45], [1.35, 5.12, 25.47], [-0.65, 5.1, 23.5], [1.34, 5.24, 21.54], [-0.2, 4.84, 19.17], [3.39, 7.14, 29.44], [1.36, 7.15, 27.45], [3.38, 7.15, 25.47], [1.34, 7.19, 23.49], [3.4, 7.09, 21.68], [3.02, 7.69, 19.21], [-0.67, 3.08, 29.44], [-2.7, 3.09, 27.45], [-0.68, 3.09, 25.47], [-2.74, 3.09, 23.49], [-0.83, 3.09, 21.47], [-0.19, 1.24, 19.19], [-2.7, 9.17, 29.44], [1.36, 3.09, 27.45], [-2.71, 9.18, 25.47], [1.34, 3.09, 23.38], [-2.57, 9.17, 21.59], [1.41, 3.06, 20.11], [-0.67, 11.2, 29.44], [3.38, 5.12, 27.45], [-0.68, 11.21, 25.47], [3.38, 5.09, 23.54], [-0.68, 11.2, 21.55], [3.29, 4.78, 19.35], [-4.73, 7.14, 29.44], [-0.67, 1.06, 27.45], [-4.74, 7.15, 25.47], [-0.66, 1.07, 23.51], [-4.76, 7.01, 21.57], [0.05, 10.6, 19.06], [-0.67, 7.14, 29.44], [-2.7, 7.15, 27.45], [-0.68, 7.15, 25.47], [-2.71, 7.17, 23.54], [-0.68, 7.15, 21.56], [-2.8, 7.4, 19.36], [1.36, 9.17, 29.44], [-0.67, 9.18, 27.45], [1.35, 9.18, 25.47], [-0.62, 9.18, 23.48], [1.35, 9.17, 21.25], [0.05, 7.65, 19.06], [-2.7, 5.11, 29.44], [-4.73, 5.12, 27.45], [-2.71, 5.12, 25.47], [-4.75, 5.07, 23.49], [-2.69, 5.17, 21.67], [-3.07, 4.49, 19.21]], "relaxed_positions_A": [[-0.0, 7.51, 6.79], [0.0, 10.76, 6.78], [-1.52, 6.09, 6.56], [-4.57, 6.09, 6.56], [3.04, 4.66, 6.71], [-3.05, 7.52, 6.71], [-4.51, 6.09, 8.77], [-1.58, 6.09, 8.77], [-3.05, 7.6, 8.77], [3.04, 4.58, 8.77], [-1.6, 9.14, 8.78], [1.6, 3.04, 8.78], [3.04, 4.5, 10.86], [-3.05, 7.69, 10.86], [1.52, 3.04, 10.88], [-1.52, 9.13, 10.88], [-0.0, 7.68, 10.93], [0.0, 10.59, 10.93], [-1.45, 9.14, 12.98], [1.44, 3.05, 12.98], [-0.0, 4.57, 13.03], [-0.0, 1.52, 13.03], [-4.65, 6.09, 13.09], [-1.45, 6.09, 13.08], [-0.01, 1.47, 15.13], [-0.01, 4.63, 15.13], [-1.53, 6.1, 15.18], [-4.58, 6.1, 15.2], [3.04, 4.64, 15.22], [-3.05, 7.55, 15.22], [1.6, 6.1, 17.31], [-1.62, 6.08, 17.28], [-3.07, 7.65, 17.35], [3.02, 4.54, 17.35], [-1.61, 9.14, 17.37], [1.59, 3.05, 17.47], [-0.0, 1.42, 6.79], [0.0, 4.67, 6.78], [4.57, 6.09, 6.56], [1.51, 6.09, 6.56], [-3.05, 4.66, 6.71], [3.04, 7.52, 6.71], [1.58, 6.09, 8.77], [4.51, 6.09, 8.77], [3.04, 7.6, 8.77], [-3.05, 4.58, 8.77], [-1.6, 3.05, 8.78], [1.6, 9.13, 8.78], [-3.04, 4.5, 10.86], [3.04, 7.69, 10.86], [1.52, 9.13, 10.88], [-1.52, 3.04, 10.88], [-0.0, 1.59, 10.93], [0.0, 4.5, 10.93], [-1.45, 3.05, 12.98], [1.44, 9.14, 12.98], [-0.0, 10.66, 13.03], [-0.0, 7.61, 13.03], [1.44, 6.09, 13.09], [4.64, 6.09, 13.08], [-0.01, 7.55, 15.12], [-0.01, 10.72, 15.12], [4.56, 6.08, 15.18], [1.51, 6.08, 15.2], [-3.05, 4.66, 15.16], [3.04, 7.52, 15.16], [-4.49, 6.08, 17.31], [4.47, 6.1, 17.28], [3.05, 7.66, 17.22], [-3.04, 4.53, 17.22], [-1.58, 3.05, 17.44], [1.6, 9.14, 17.39], [1.39, 5.1, 29.44], [-0.64, 5.1, 27.45], [1.38, 5.1, 25.47], [-0.61, 5.09, 23.51], [1.4, 5.23, 21.6], [-0.26, 4.91, 19.34], [3.42, 7.13, 29.44], [1.38, 7.13, 27.45], [3.41, 7.13, 25.47], [1.39, 7.18, 23.49], [3.46, 7.08, 21.73], [2.98, 7.67, 19.26], [-0.64, 3.07, 29.44], [-2.67, 3.07, 27.45], [-0.65, 3.07, 25.47], [-2.71, 3.07, 23.5], [-0.81, 3.07, 21.54], [-0.27, 1.19, 19.36], [-2.67, 9.16, 29.44], [1.38, 3.07, 27.45], [-2.68, 9.16, 25.47], [1.38, 3.07, 23.36], [-2.53, 9.16, 21.6], [1.4, 3.06, 20.14], [-0.64, 11.19, 29.44], [3.41, 5.1, 27.45], [-0.65, 11.19, 25.47], [3.41, 5.07, 23.52], [-0.64, 11.2, 21.62], [3.28, 4.83, 19.41], [-4.7, 7.13, 29.44], [-0.64, 1.04, 27.45], [-4.71, 7.13, 25.47], [-0.61, 1.06, 23.51], [-4.69, 7.0, 21.61], [0.03, 10.61, 19.13], [-0.64, 7.13, 29.44], [-2.67, 7.13, 27.45], [-0.65, 7.13, 25.47], [-2.68, 7.17, 23.52], [-0.64, 7.12, 21.63], [-2.81, 7.36, 19.42], [1.39, 9.16, 29.44], [-0.64, 9.16, 27.45], [1.38, 9.16, 25.47], [-0.59, 9.16, 23.48], [1.41, 9.16, 21.31], [0.03, 7.66, 19.13], [-2.67, 5.1, 29.44], [-4.7, 5.1, 27.45], [-2.68, 5.1, 25.47], [-4.7, 5.05, 23.5], [-2.64, 5.16, 21.72], [-3.1, 4.52, 19.27]], "largest_force_eV_per_A": 0.029}, "notes_on_the_results": {"warnings": ["The joined cell has rearranged, moving an atom of Al in Al by 3.1 Å, and another search could end elsewhere."]}, "run_times": ["structure search with the learned potential PET-MAD and D3 (126 atoms): 205 s on 16 vCPUs (AMD EPYC).", "r²SCAN+rVV10 relaxation of a slab in our DFT code, 3 runs (54 to 126 atoms): 30 to 105 s each on 16 vCPUs (AMD EPYC, Intel Xeon).", "r²SCAN+rVV10 single point of a slab in our DFT code, 3 runs (54 to 126 atoms): 33 to 138 s each on 16 vCPUs (AMD EPYC, Intel Xeon)."]}